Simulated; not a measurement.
{"formula": "Sr4MnRuO8", "space_group": "Cmmm", "property": "infrared spectrum", "method": {"name": "r²SCAN+U (U = 1.7 eV on Mn), from the harmonic vibrations at Γ and the Born charges, with those charges from Berry phases, and with the electronic permittivity in HSE06", "program": "dft", "known_error": "In our tests of r²SCAN on 200 measured infrared and Raman lines of 41 crystals, half of the frequencies were within 1.6% and nine in ten within 7%, soft ones worst, but no intensity was compared with a measurement; none of those tests was on a magnet."}, "notes": ["In our tests HSE06's electronic permittivity was 5% below the measured one in MnO, and 7 to 25% below PBEsol+U's in four oxides.", "By symmetry, the optical modes are 6Ag + 5B1g + 2B2g + 5B3g, seen in Raman spectra alone; 7B1u + 6B2u + 7B3u, seen in infrared spectra alone; and Au, seen in neither.", "Only a few kinds of bond are examined in naming a mode's motion, so it may also stretch others.", "The lines are at their harmonic, transverse frequencies. Stability away from Γ wasn't calculated. Intensities are areas, averaged over directions and for a mole of the formula as it's written. A relative one has the largest as 100, and is null where symmetry forbids the line. Brackets give the direction of the field that is absorbed. Only the main shares of the kinetic energy are given.", "The remaining notes are on the crystal's structure and ground state.", "r²SCAN+U can choose the wrong magnetic order, or give one to a crystal that really has none."], "caution": "Some of these results are doubtful; see the notes after them.", "structure": {"cell": {"a": 5.573, "b": 12.382, "c": 5.572}, "sites": [["Sr", "4i", 0, 0.3553, 0], ["Sr", "4j", 0, 0.1423, 0.5], ["Mn", "2a", 0, 0, 0], ["Ru", "2c", 0.5, 0, 0.5], ["O", "4i", 0, 0.1567, 0], ["O", "4j", 0, 0.3391, 0.5], ["O", "8o", 0.2559, 0, 0.256]], "relaxed_in": "r²SCAN+U (U = 1.7 eV on Mn)", "starting_structure": "a calculated one from the Materials Project"}, "values": {"infrared_active_lines": 20, "strongest_line_cm-1": 622, "its_intensity_km_per_mol": 2127, "total_intensity_km_per_mol": 15084, "highest_polar_longitudinal_frequency_cm-1": 752, "lines": [{"frequency_cm-1": 54, "symmetry": "B3g", "relative_intensity": null, "raman_active": true, "kinetic_energy": "O 68%, Sr 32%"}, {"frequency_cm-1": 86, "symmetry": "B1g", "relative_intensity": null, "raman_active": true, "kinetic_energy": "Sr 54%, O 46%"}, {"frequency_cm-1": 108, "symmetry": "B3u (∥ a)", "relative_intensity": 0, "raman_active": false, "kinetic_energy": "Sr 93%"}, {"frequency_cm-1": 110, "symmetry": "B2g", "relative_intensity": null, "raman_active": true, "kinetic_energy": "O 100%"}, {"frequency_cm-1": 111, "symmetry": "B1g", "relative_intensity": null, "raman_active": true, "kinetic_energy": "Sr 98%"}, {"frequency_cm-1": 112, "symmetry": "B3g", "relative_intensity": null, "raman_active": true, "kinetic_energy": "Sr 98%"}, {"frequency_cm-1": 126, "symmetry": "B1u (∥ c)", "relative_intensity": 1, "raman_active": false, "kinetic_energy": "Sr 78%"}, {"frequency_cm-1": 139, "symmetry": "B3u (∥ a)", "relative_intensity": 16, "raman_active": false, "kinetic_energy": "Sr 43%, O 29%"}, {"frequency_cm-1": 140, "symmetry": "B2u (∥ b)", "relative_intensity": 0, "raman_active": false, "kinetic_energy": "Sr 91%"}, {"frequency_cm-1": 141, "symmetry": "B3g", "relative_intensity": null, "raman_active": true, "kinetic_energy": "Sr 69%, O 31%"}, {"frequency_cm-1": 141, "symmetry": "B1u (∥ c)", "relative_intensity": 15, "raman_active": false, "kinetic_energy": "Sr 57%, O 23%"}, {"frequency_cm-1": 174, "symmetry": "Ag", "relative_intensity": null, "raman_active": true, "kinetic_energy": "Sr 100%"}, {"frequency_cm-1": 193, "symmetry": "B1g", "relative_intensity": null, "raman_active": true, "kinetic_energy": "O 54%, Sr 46%"}, {"frequency_cm-1": 199, "symmetry": "B3u (∥ a)", "relative_intensity": 44, "raman_active": false, "kinetic_energy": "O 80%"}, {"frequency_cm-1": 202, "symmetry": "B2u (∥ b)", "relative_intensity": 21, "raman_active": false, "kinetic_energy": "Sr 45%, Ru 28%, O 20%"}, {"frequency_cm-1": 202, "symmetry": "B1u (∥ c)", "relative_intensity": 51, "raman_active": false, "kinetic_energy": "O 85%"}, {"frequency_cm-1": 207, "symmetry": "Ag", "relative_intensity": null, "raman_active": true, "kinetic_energy": "Sr 100%"}, {"frequency_cm-1": 219, "symmetry": "Au", "relative_intensity": null, "raman_active": false, "kinetic_energy": "O 100%"}, {"frequency_cm-1": 225, "symmetry": "B3u (∥ a)", "relative_intensity": 19, "raman_active": false, "kinetic_energy": "O 85%"}, {"frequency_cm-1": 246, "symmetry": "B2u (∥ b)", "relative_intensity": 13, "raman_active": false, "kinetic_energy": "Mn 37%, Ru 35%, O 20%"}, {"frequency_cm-1": 254, "symmetry": "B3g", "relative_intensity": null, "raman_active": true, "kinetic_energy": "O 99%"}, {"frequency_cm-1": 255, "symmetry": "B1g", "relative_intensity": null, "raman_active": true, "kinetic_energy": "O 99%"}, {"frequency_cm-1": 257, "symmetry": "B1u (∥ c)", "relative_intensity": 11, "raman_active": false, "kinetic_energy": "O 68%, Ru 18%"}, {"frequency_cm-1": 281, "symmetry": "B3u (∥ a)", "relative_intensity": 70, "raman_active": false, "kinetic_energy": "O 59%, Mn 25%"}, {"frequency_cm-1": 281, "symmetry": "B1u (∥ c)", "relative_intensity": 70, "raman_active": false, "kinetic_energy": "O 58%, Mn 28%"}, {"frequency_cm-1": 330, "symmetry": "B2u (∥ b)", "relative_intensity": 54, "raman_active": false, "kinetic_energy": "O 60%, Mn 31%"}, {"frequency_cm-1": 365, "symmetry": "B3g", "relative_intensity": null, "raman_active": true, "kinetic_energy": "O 100%"}, {"frequency_cm-1": 373, "symmetry": "B3u (∥ a)", "relative_intensity": 0, "raman_active": false, "kinetic_energy": "O 34%, Mn 34%, Ru 29%"}, {"frequency_cm-1": 375, "symmetry": "B1g", "relative_intensity": null, "raman_active": true, "kinetic_energy": "O 99%"}, {"frequency_cm-1": 383, "symmetry": "B1u (∥ c)", "relative_intensity": 0, "raman_active": false, "kinetic_energy": "O 44%, Mn 28%, Ru 23%"}, {"frequency_cm-1": 418, "symmetry": "Ag", "relative_intensity": null, "raman_active": true, "kinetic_energy": "O 100%"}, {"frequency_cm-1": 472, "symmetry": "B2u (∥ b)", "relative_intensity": 83, "raman_active": false, "kinetic_energy": "O 86%", "motion": "stretches Mn–O"}, {"frequency_cm-1": 502, "symmetry": "B2u (∥ b)", "relative_intensity": 39, "raman_active": false, "kinetic_energy": "O 92%", "motion": "stretches Ru–O"}, {"frequency_cm-1": 504, "symmetry": "Ag", "relative_intensity": null, "raman_active": true, "kinetic_energy": "O 100%", "motion": "stretches Mn–O"}, {"frequency_cm-1": 537, "symmetry": "B2g", "relative_intensity": null, "raman_active": true, "kinetic_energy": "O 100%", "motion": "stretches Ru–O and Mn–O"}, {"frequency_cm-1": 575, "symmetry": "Ag", "relative_intensity": null, "raman_active": true, "kinetic_energy": "O 100%", "motion": "stretches Ru–O"}, {"frequency_cm-1": 622, "symmetry": "B1u (∥ c)", "relative_intensity": 100, "raman_active": false, "kinetic_energy": "O 91%", "motion": "stretches Ru–O and Mn–O"}, {"frequency_cm-1": 622, "symmetry": "B3u (∥ a)", "relative_intensity": 100, "raman_active": false, "kinetic_energy": "O 91%", "motion": "stretches Ru–O and Mn–O"}, {"frequency_cm-1": 762, "symmetry": "Ag", "relative_intensity": null, "raman_active": true, "kinetic_energy": "O 100%", "motion": "stretches Ru–O and Mn–O"}]}, "ground_state": {"method": "r²SCAN+U", "program": "dft", "energy_above_hull_meV_per_atom": 0, "magnetic_order": "antiferromagnetic", "kind_of_order_is_decided_in_this_method": false}, "notes_on_the_results": {"notes": ["The second strongest line, at 622 cm⁻¹, is 100% as strong as the strongest, so a small error could make them change places.", "The Born charges, as means over directions and each element's atoms, are 2.52 for Sr, 4.16 for Mn, 6.56 for Ru and −2.60 for O. A line's dipole needn't follow from the mean Born charges, since their principal values run from −4.74 to −1.30 for O.", "The remaining notes are on the crystal's structure and ground state.", "The magnetic order is undecided, since the lowest states are too close to rank with confidence.", "The gap depends on the order: in r²SCAN+U and on the same k-points, another state, with a net moment of 1.0 μB per formula unit, has a gap that is 0.10 eV narrower.", "The crystal has moments on Ru, which has no U, and in our tests on such compounds the gap in r²SCAN+U was typically a third of HSE06's.", "The ground state leaves out spin–orbit coupling, which is strong on Ru, and can change or remove the moments, and with them the order and any gap."]}, "run_times": {"this_property": ["r²SCAN+U finite-difference Γ-point phonons with their ground state (28 atoms, 100 k-points, spin-polarised): 21 min on 16 vCPUs (Intel Xeon).", "r²SCAN+U single point with Berry-phase polarisation, 21 runs (28 atoms, 147 k-points, spin-polarised): 31 s to 2.6 min each on 16 vCPUs (Intel Xeon), summing to 32 min.", "HSE06 single point (28 atoms, 24 k-points, spin-polarised): 9.8 min on 16 vCPUs (Intel Xeon).", "HSE06 DFPT permittivity and Born charges with their ground state (28 atoms, 24 k-points, spin-polarised): 51 min on 32 vCPUs (Intel Xeon).", "Together these used 44 vCPU-hours."]}}